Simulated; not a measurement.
{"material": "amorphous Si₅₉Al₂₀Li₁₂Y₉ oxide", "family": "silicate glasses and oxynitrides", "design": {"base": "Si", "second": "Al", "second_percent": 20, "third": "Y", "third_percent": 9, "fourth": "Li", "fourth_percent": 12, "nitrogen": 0}, "nominal_atomic_percent": {"Al": 7.48, "Li": 4.49, "O": 62.62, "Si": 22.06, "Y": 3.36}, "method": "One cell of this glass, which learned potentials quenched from the melt and DFT then relaxed. One cell's values scatter about the glass's. Springs kept the hot anions from pairing. So fast a quench leaves more disorder than a real glass has, and the composition may really crystallise or unmix. VASP then calculated the cells in r²SCAN+rVV10 at one k-point, without spin. A cell counts as relaxed if no force is over 0.15 eV/Å. A learned potential proposes how the ions follow a strain or a field, and directions in which it slides are pinned. That can leave one cell's modulus a fifth too high. The moduli are Voigt's averages, an upper bound. Neighbours are counted within 1.32 times the cation's usual distance to its three nearest anions, and their means are over the cations. The mean bond length averages each kind of bond's median. The formation energy is from the elements' crystals and molecules, whose runs had their own cutoff and k-meshes, with no correction. The electrons' responses are plain r²SCAN's. The spectrum is of independent electrons on a finer mesh, with the empty bands raised by HSE06's shift. Tauc's line is fitted where α is 30,000 to 200,000 per cm, and no gap is given where it ends well below the cells' lowest transitions. The index is at 633 nm, from ε∞ in a finite field, with that spectrum's dispersion.", "check_against_measurements": {"summary": "Against measurements on dense films and bulk glasses of oxides and oxynitrides, this method's mean error, and its root-mean-square error in a change, were: density 1% low and 5% (45 cases); Young's modulus 18% low and 21% (29 cases); index 1% high and 3% (34 cases); dielectric constant κ 3% low and 37% (76 cases); Tauc gap 13% low and 23% (31 cases, and 1 with no value). Over amorphous materials of all sorts, they were 1% high and 2% for 50 bond lengths, and 1% high and 13% for 53 coordination numbers. No formation energy or thermal conductivity was compared.", "properties": {"density": {"bar": "met", "least_change_taken_as_resolved": "12%"}, "Young's modulus": {"bar": "missed, with an error in a change of 21% (23% among films), against a bar of 11% and 64% for predicting no change", "least_change_taken_as_resolved": "26%"}, "refractive index": {"bar": "missed, with an error in a change of 4.1% among films, against a bar of 3.5% and 19% for predicting no change", "least_change_taken_as_resolved": "7%"}, "dielectric constant κ": {"bar": "missed, with an error in a change of 37% (45% among films), against a bar of 15% and 90% for predicting no change", "least_change_taken_as_resolved": "57%"}, "Tauc gap": {"bar": "missed, with an error in a change of 23%, against a bar of 9% and 39% for predicting no change", "least_change_taken_as_resolved": "26%"}, "mean bond length": {"bar": "missed, with an error in a change of 2.7% among films, against a bar of 2% and 22% for predicting no change", "least_change_taken_as_resolved": "4%"}, "mean coordination number": {"bar": "missed, with an error in a change of 13% (15% among films), against a bar of 10% and 69% for predicting no change", "least_change_taken_as_resolved": "17%"}}}, "atoms_in_the_cell": {"Al": 8, "Li": 4, "O": 64, "Si": 22, "Y": 4}, "density_g_per_cm3": 2.776, "youngs_modulus_gpa": 80.63, "mean_coordination": 4.316, "mean_bond_length_angstrom": 1.802, "formation_energy_ev_per_atom": -3.072, "static_dielectric_constant": 6.243, "refractive_index": 1.581, "tauc_gap_ev": 6.413, "bulk_modulus_gpa": 51.205, "shear_modulus_gpa": 32.576, "electronic_dielectric_constant": 2.464, "hse06_gap_between_levels_at_gamma_ev": 5.186, "failures": [], "structure_from_the_learned_potential": {"cubic_cell_side_angstrom": 11.045, "positions_angstrom": {"Al": [[6.131, 8.253, 0.915], [1.758, 8.593, 8.233], [2.413, 2.335, 8.944], [1.26, 6.292, 6.147], [9.335, 5.125, 5.242], [2.642, 0.28, 3.563], [9.253, 7.65, 3.088], [8.448, 9.839, 0.777]], "Li": [[3.503, 9.326, 1.443], [3.427, 11.014, 9.34], [2.546, 2.411, 6.114], [3.769, 10.358, 6.719]], "O": [[3.501, 3.733, 8.97], [2.605, 8.288, 2.665], [6.792, 10.529, 4.018], [5.786, 8.629, 8.923], [8.672, 8.813, 4.351], [10.559, 5.918, 6.158], [0.542, 1.699, 1.375], [3.16, 8.901, 9.194], [5.479, 0.281, 6.303], [1.155, 8.031, 0.514], [3.776, 4.511, 3.921], [4.359, 6.402, 9.158], [6.717, 3.728, 8.482], [3.173, 1.236, 7.826], [0.849, 10.556, 10.978], [10.665, 8.93, 6.012], [1.764, 7.734, 5.186], [7.725, 10.591, 8.649], [8.819, 0.442, 0.663], [7.127, 2.287, 10.67], [2.607, 0.119, 1.794], [7.102, 1.617, 2.133], [7.665, 1.866, 7.153], [6.856, 9.691, 11.001], [6.003, 1.928, 4.403], [9.202, 2.952, 1.312], [2.743, 2.013, 3.976], [6.364, 7.919, 4.665], [4.213, 10.741, 4.112], [4.81, 2.811, 2.315], [4.545, 8.172, 0.175], [9.444, 3.54, 8.164], [0.391, 4.231, 0.484], [10.364, 2.243, 10.211], [9.762, 8.955, 0.222], [1.48, 5.985, 2.119], [4.325, 3.383, 6.264], [2.803, 5.316, 10.97], [5.332, 4.395, 10.611], [5.584, 8.706, 2.517], [10.916, 7.898, 2.839], [7.074, 6.959, 0.302], [1.29, 6.978, 7.766], [9.624, 4.041, 3.861], [2.411, 1.462, 10.472], [0.256, 8.815, 9.167], [2.227, 4.894, 5.937], [8.019, 4.53, 6.276], [9.432, 6.584, 10.014], [9.921, 0.956, 8.029], [4.639, 6.074, 5.742], [8.572, 6.198, 3.94], [5.287, 0.213, 9.33], [2.438, 3.565, 1.857], [4.403, 8.665, 6.328], [7.969, 4.639, 10.591], [7.107, 4.101, 2.911], [8.639, 10.623, 6.212], [0.907, 2.731, 8.176], [8.397, 8.049, 6.946], [1.863, 9.73, 6.927], [1.444, 10.371, 4.431], [8.998, 5.79, 1.61], [7.983, 8.726, 2.174]], "Si": [[6.381, 10.13, 9.451], [8.075, 1.815, 0.888], [9.057, 9.096, 5.891], [4.395, 7.98, 9.642], [1.18, 9.249, 5.541], [1.79, 4.807, 1.091], [8.003, 3.464, 7.456], [6.91, 8.983, 3.572], [3.797, 4.716, 5.555], [8.471, 0.461, 7.53], [10.482, 2.364, 8.626], [10.688, 2.809, 0.633], [1.636, 0.727, 0.649], [5.599, 0.347, 4.71], [6.735, 3.771, 10.147], [3.414, 3.189, 3.07], [1.278, 7.602, 2.098], [8.582, 4.818, 2.903], [0.217, 9.094, 10.774], [8.398, 6.097, 0.071], [6.264, 2.68, 2.992], [3.96, 4.951, 9.906]], "Y": [[5.996, 7.475, 6.757], [5.173, 1.935, 7.619], [10.125, 7.135, 8.127], [4.041, 7.965, 4.342]]}}, "structure_relaxed_by_dft": {"cubic_cell_side_angstrom": 11.026, "positions_angstrom": {"Al": [[6.144, 8.248, 0.928], [1.767, 8.566, 8.212], [2.407, 2.335, 8.919], [1.266, 6.262, 6.133], [9.307, 5.122, 5.234], [2.637, 0.281, 3.559], [9.226, 7.616, 3.04], [8.44, 9.822, 0.772]], "Li": [[3.574, 9.327, 1.487], [3.405, 10.985, 9.34], [2.514, 2.412, 6.089], [3.749, 10.356, 6.714]], "O": [[3.503, 3.722, 8.956], [2.613, 8.278, 2.67], [6.787, 10.524, 4.006], [5.787, 8.621, 8.906], [8.648, 8.792, 4.315], [10.547, 5.897, 6.141], [0.539, 1.7, 1.376], [3.161, 8.889, 9.18], [5.497, 0.266, 6.312], [1.158, 8.007, 0.513], [3.79, 4.5, 3.908], [4.363, 6.393, 9.145], [6.7, 3.741, 8.481], [3.155, 1.222, 7.802], [0.851, 10.536, 10.96], [10.636, 8.903, 5.991], [1.756, 7.704, 5.172], [7.718, 10.586, 8.64], [8.818, 0.439, 0.667], [7.119, 2.275, 10.65], [2.614, 0.126, 1.791], [7.093, 1.609, 2.137], [7.643, 1.871, 7.143], [6.848, 9.684, 10.984], [5.999, 1.936, 4.41], [9.184, 2.96, 1.318], [2.726, 2.014, 3.969], [6.348, 7.918, 4.678], [4.206, 10.743, 4.122], [4.797, 2.778, 2.304], [4.557, 8.17, 0.182], [9.419, 3.55, 8.155], [0.386, 4.234, 0.473], [10.336, 2.236, 10.193], [9.748, 8.928, 0.224], [1.474, 5.975, 2.132], [4.331, 3.357, 6.251], [2.791, 5.326, 10.947], [5.32, 4.39, 10.615], [5.563, 8.702, 2.523], [10.893, 7.894, 2.838], [7.058, 6.953, 0.268], [1.308, 6.95, 7.747], [9.599, 4.032, 3.856], [2.401, 1.468, 10.45], [0.265, 8.788, 9.146], [2.235, 4.868, 5.919], [7.987, 4.537, 6.265], [9.42, 6.566, 9.977], [9.907, 0.966, 7.995], [4.655, 6.049, 5.744], [8.544, 6.19, 3.94], [5.269, 0.218, 9.325], [2.438, 3.566, 1.842], [4.377, 8.637, 6.336], [7.959, 4.624, 10.609], [7.079, 4.104, 2.887], [8.608, 10.597, 6.191], [0.904, 2.751, 8.161], [8.373, 8.021, 6.92], [1.847, 9.708, 6.91], [1.438, 10.345, 4.409], [8.981, 5.827, 1.621], [7.944, 8.696, 2.147]], "Si": [[6.374, 10.123, 9.44], [8.066, 1.808, 0.892], [9.03, 9.072, 5.861], [4.398, 7.971, 9.633], [1.172, 9.222, 5.52], [1.782, 4.81, 1.087], [7.978, 3.47, 7.447], [6.9, 8.972, 3.575], [3.811, 4.695, 5.545], [8.454, 0.465, 7.505], [10.461, 2.371, 8.609], [10.665, 2.81, 0.63], [1.635, 0.729, 0.649], [5.6, 0.353, 4.716], [6.724, 3.767, 10.148], [3.408, 3.181, 3.057], [1.28, 7.596, 2.103], [8.558, 4.814, 2.894], [0.223, 9.07, 10.753], [8.389, 6.097, 0.063], [6.252, 2.673, 2.989], [3.955, 4.946, 9.893]], "Y": [[5.989, 7.466, 6.77], [5.161, 1.921, 7.623], [10.116, 7.116, 8.096], [4.042, 7.926, 4.352]]}}, "run_times": ["melt and quench on the learned potential PET-MAD-S 1.6 (with VASP's single points, to correct its pressure), 6 runs (97 to 102 atoms): 5,626 to 6,113 s each on 4 vCPUs (AMD EPYC).", "r²SCAN+rVV10 relaxation in VASP, 6 runs (97 to 102 atoms): 251 to 597 s each on 16 vCPUs (AMD EPYC, Intel Xeon).", "r²SCAN response to a field in VASP, 4 runs (97 to 102 atoms): 879 to 1,656 s each on 16 vCPUs (AMD EPYC, Intel Xeon).", "r²SCAN+rVV10 force constants in VASP, 4 runs (97 to 102 atoms): 413 to 1,032 s each on 16 vCPUs (AMD EPYC, Intel Xeon).", "r²SCAN+rVV10 elastic constants in VASP, 6 runs (97 to 102 atoms): 747 to 1,016 s each on 16 vCPUs (AMD EPYC).", "HSE06 levels in VASP, 4 runs (97 to 102 atoms): 152 to 181 s each on 16 vCPUs (AMD EPYC, Intel Xeon).", "r²SCAN optical spectrum in VASP, 4 runs (97 to 102 atoms): 478 to 643 s each on 16 vCPUs (AMD EPYC).", "r²SCAN response to a field in VASP (again, by damped steps, as the Born charges had missed their sum rule), 2 runs (97 to 102 atoms): 1,238 to 1,553 s each on 16 vCPUs (Intel Xeon)."]}